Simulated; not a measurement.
{"formula": "MgSb2Te4", "space_group": "R-3m", "property": "band gap", "method": {"name": "HSE06, without phonons or spin–orbit coupling, but for the values that name the coupling", "program": "dft"}, "notes": ["The change that spin–orbit coupling makes to the gap is from HSE06 made self-consistent with it.", "The gap with the coupling is the one to compare with measurement.", "In our tests on 16 gaps under 4 eV, HSE06 with the coupling was 0.2 eV narrower than measured on average, and it can be 1 eV narrower in an ionic crystal.", "The remaining notes are on the crystal's structure and ground state.", "The ground state's two gaps alone don't show whether spin–orbit coupling has inverted the bands."], "structure": {"cell": {"a": 4.28, "c": 41.26}, "sites": [["Mg", "3a", 0, 0, 0], ["Sb", "6c", 0, 0, 0.4224], ["Te", "6c", 0, 0, 0.1295], ["Te", "6c", 0, 0, 0.2936]], "relaxed_in": "r²SCAN+rVV10", "starting_structure": "a calculated one from the Alexandria database"}, "values": {"band_gap_eV": 0.77, "gap_type": "direct", "valence_top_at": "Γ", "conduction_bottom_at": "Γ", "least_direct_gap_eV": 0.77, "band_gap_with_spin_orbit_eV": 0.46, "least_direct_gap_with_spin_orbit_eV": 0.46}, "ground_state": {"method": "r²SCAN+rVV10", "program": "dft", "energy_above_hull_meV_per_atom": 14, "band_gap_eV": 0.61, "band_gap_with_spin_orbit_eV": 0.34, "magnetic_order": "none"}, "notes_on_the_results": {"on_the_method": {"known_error": "In our tests on 27 semiconductors to which it gave under 1 eV, HSE06 missed the measured gap by 0.2 eV on average."}}, "run_times": {"this_property": ["HSE06 single point with band energies (7 atoms, 100 k-points, bands at 5 k-points): 30 s on 16 vCPUs (AMD EPYC).", "HSE06+SOC single point (7 atoms, 100 k-points): 2.6 min on 16 vCPUs (AMD EPYC).", "Together these used 50 vCPU-minutes."]}}